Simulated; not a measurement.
{"formula": "Li2CuTaSe4", "space_group": "P-42m", "property": "refractive index and optical absorption", "method": {"name": "r²SCAN+rVV10 by independent particles, moved to HSE06's gap, without excitons, local fields, phonons or spin–orbit coupling", "program": "dft", "known_error": "In our tests on 54 crystals with direct gaps over 1.2 eV, it missed the refractive index measured below the gap by 3% on average, while Abbe numbers were about a quarter too high, and absorption near the edge was often only half the measured."}, "notes": ["The onsets share the error of HSE06's gap. In our tests on nine compounds of Cu with an early transition metal, HSE06 was usually too wide, by 0.3 eV on average, and in two such oxides of Ag it was within 0.25.", "The remaining notes are on the crystal's structure and ground state.", "r²SCAN+rVV10 puts Cu's and Ag's filled d levels too high, so such a compound's gap is typically 0.6 to 1.1 eV too narrow, and can close."], "caution": "Some of these results are doubtful; see the notes after them.", "values": {"refractive_index_at_long_wavelengths": 2.21, "electronic_permittivity": 4.9, "refractive_index_at_589_nm": 2.35, "refractive_index_at_589_nm_by_polarisation": {"across c": 2.28, "along c": 2.48}, "birefringence_at_long_wavelengths": 0.153, "birefringence_at_589_nm": 0.191, "abbe_number": 11, "onset_of_direct_absorption_at_1_per_μm_eV": 3.2, "onset_above_band_gap_eV": 0.43, "onset_of_direct_absorption_at_10_per_μm_eV": 3.64, "direct_absorption_at_589_nm_per_μm": 0, "efficiency_of_an_ideal_solar_cell_0.5_μm_thick_by_direct_absorption_percent": 2.3}, "structure": {"cell": {"a": 6.168, "c": 5.592}, "sites": [["Li", "2e", 0.5, 0, 0], ["Cu", "1b", 0.5, 0.5, 0.5], ["Ta", "1d", 0.5, 0.5, 0], ["Se", "4n", 0.2727, 0.2727, 0.247]], "relaxed_in": "r²SCAN+rVV10", "starting_structure": "a calculated one from the Open Quantum Materials Database"}, "ground_state": {"method": "r²SCAN+rVV10", "program": "dft", "energy_above_hull_meV_per_atom": 38, "magnetic_order": "none"}, "notes_on_the_results": {"notes": ["Every transition is moved up by 0.74 eV, which makes the least direct gap 3.17 eV, as in HSE06. The band gap in HSE06 is 2.77 eV, and without phonons nothing is absorbed between the two.", "The transition across r²SCAN+rVV10's least direct gap, at Z, is weak: its Kane energy 2|p|²/m is 0.41 eV, as a mean over polarisations (0.62 across c and 0.00 along c). That is summed over the 2 transitions within about 0.03 eV of the lowest. The first transition at that point whose mean Kane energy is 1 eV or more lies 1.22 eV higher.", "Some polarisation reaches 1 per μm at 3.18 eV, and at 3.61 eV all of them do, a spread of 0.42 eV. By axis, it is first reached at 3.18 eV across c and 3.61 eV along c.", "Up to 10 eV, the mean ε₂, smoothed by 0.1 eV, has peaks of 7.2 at 4.3 eV, 6.4 at 6.2 eV, 4.4 at 7.5 eV and 5.2 at 9.2 eV.", "Sunlight (AM1.5G) offers 3.4 mA/cm² above the band gap of 2.77 eV, of which a film 500 nm thick on a mirror, with no reflection at its front, absorbs 1.0 by direct transitions. With only the radiative loss of a perfect absorber with that gap, a film's efficiency would be 2.3%. With so indirect a gap a real film also absorbs with a phonon's help, as silicon does, and could be far more efficient.", "Spin–orbit coupling, which is left out, narrows the least direct gap by 0.06 eV, and may move the onsets by as much."]}, "run_times": {"this_property": ["HSE06 single point with band energies (8 atoms, 54 k-points, bands at 3 k-points): 13 s on 16 vCPUs (Intel Xeon).", "r²SCAN+rVV10 single point with independent-particle optics (8 atoms, 5×5×5 k-mesh, 95 bands, k·p interpolation between the k-points): 47 s on 4 vCPUs (Intel Xeon).", "r²SCAN+rVV10 single point with independent-particle optics (8 atoms, 5×5×5 k-mesh, 1 k-point for the optics, 20 empty bands): 29 s on 4 vCPUs (Intel Xeon).", "Together these used 8.5 vCPU-minutes."]}}